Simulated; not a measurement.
{"formula": "IrAl", "space_group": "Pm-3m", "property": "relaxed structure and ground state", "method": {"name": "r²SCAN", "program": "VASP 6.6.1", "in_general": "The crystal is relaxed with density functional theory in VASP, a plane-wave PAW code, using r²SCAN, a meta-GGA functional, with spin. DFT starts from a learned potential's guess (PET-MAD or PET-OMat) where that lies near the starting structure, and from the starting structure too where the guess goes far. A few collinear magnetic orders are tried wherever a moment survives, and the relaxation keeps the starting symmetry unless such an order lowers it. All this is at 0 K, for perfectly ordered crystals, without zero-point energy, spin–orbit coupling, a Hubbard U or long-range dispersion forces. VASP gives the energies, forces and stresses, and our own optimiser moves the atoms and the cell, with the stress corrected for the finite cutoff."}, "structure": {"cell": {"a": 2.991}, "sites": [["Ir", "1a", 0, 0, 0], ["Al", "1b", 0.5, 0.5, 0.5]], "relaxed_in": "r²SCAN", "starting_structure": "a calculated one from the Open Quantum Materials Database", "before_relaxation": {"space_group": "Pm-3m", "cell": {"a": 2.998}, "sites": [["Ir", "1a", 0, 0, 0], ["Al", "1b", 0.5, 0.5, 0.5]]}}, "values": {"volume_Å3_per_atom": 13.38, "density_g_per_cm3": 13.6, "formation_energy_eV_per_atom": -1.044, "cohesive_energy_eV_per_atom": 6.39, "band_gap_eV": 0.0, "magnetic_order": "none"}, "notes_on_the_results": {"notes": ["Relaxed IrAl: space group Pm-3m, 2 atoms in the primitive cell, 13.38 Å³ per atom, 13.60 g/cm³", "Neighbours: Ir has 8 Al at 2.59 Å and 6 Ir at 2.99 Å. Al has 8 Ir at 2.59 Å and 6 Al at 2.99 Å.", "Formation energy: −1.044 eV per atom, from fcc Ir (space group Fm-3m) and fcc Al (space group Fm-3m).", "Cohesive energy: 6.39 eV per atom, from free atoms. The elements' own are Ir 7.09, Al 3.60. These all leave out spin–orbit coupling, which usually lowers a free atom's energy more than a bound one's, and so would probably lower the crystal's cohesive energy by up to about 0.37 eV per atom.", "Magnetism: no moments. No lower state came from starting with parallel spins.", "Band gap (r²SCAN): none, so it is a metal. Its electrons could fill whole bands, but these overlap the next by at least 1.78 eV. The density of states at the Fermi level, averaged over about 0.1 eV, is 0.18 per eV per atom."]}, "run_times": {"this_calculation": ["The learned potential PET-MAD, first guess at the structure, which DFT may not use (2 atoms): 12 s on 4 vCPUs (AMD EPYC).", "VASP, r²SCAN single point, 3 runs (2 atoms, light settings): from 16 s (256 k-points, spin-polarised) to 25 s (1,458 k-points, spin-polarised) on 4 vCPUs (AMD EPYC), summing to 57 s.", "The learned potential PET-OMat, finite-difference Hessian to precondition DFT's relaxation, 2 runs (2 atoms): 8 to 12 s each on 4 vCPUs (AMD EPYC).", "VASP, r²SCAN relaxation, 2 runs (2 atoms): 30 s (4,394 k-points, 1 step) and 40 s (13×13×13 k-mesh, 2 steps) on 4 vCPUs (AMD EPYC).", "VASP, r²SCAN single point with band energies (2 atoms, 1,458 k-points, bands at 146 k-points): 30 s on 4 vCPUs (AMD EPYC).", "Together these used 13 vCPU-minutes."]}}